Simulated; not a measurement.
{"formula": "YTa3O9", "space_group": "P2_1/m", "property": "electronic permittivity and Born charges", "method": {"name": "HSE06 perturbation theory, with the ions held, on the structure from r²SCAN", "program": "dft", "known_error": "In our tests of HSE06 on 19 crystals without moments, the electronic permittivity was typically 2% from the measured one, and at worst 35% too low."}, "notes": ["Those differ slightly, which adds to the error of any difference between the runs, and can by itself fail a check.", "The indices and the reflectance, at normal incidence, hold well below the gap and above the vibrations, and the polarisability is by Clausius and Mossotti's relation. A single permittivity is a mean over directions, and the single index and the reflectance follow from the mean electronic permittivity. The principal indices are listed lowest first, and the birefringence is their spread.", "Tensors have x along a and y in the plane of a and b, and a Born tensor is that of the atom at its site's listed position, with a row for each direction of the field. An element's sites are numbered in the structure's order.", "The values leave out spin–orbit coupling.", "The remaining notes are on the crystal's structure and ground state.", "In a wide-gap oxide of Ti, V, Nb, Ta, Mo or W, the gap in r²SCAN is typically 0 to 15% below the measured edge of absorption, by our tests."], "caution": "Some of these results are doubtful; see the notes after them.", "structure": {"cell": {"a": 5.261, "b": 7.449, "c": 8.221, "beta": 92.45}, "sites": [["Y", "2e", 0.034, 0.25, 0.4351], ["Ta", "2a", 0, 0, 0], ["Ta", "4f", 0.4724, 0.0076, 0.6978], ["O", "2e", 0.0994, 0.25, 0.979], ["O", "2e", 0.3357, 0.25, 0.6546], ["O", "2e", 0.4232, 0.25, 0.3126], ["O", "4f", 0.148, 0.5641, 0.7844], ["O", "4f", 0.2589, 0.5428, 0.467], ["O", "4f", 0.3254, 0.556, 0.1196]], "relaxed_in": "r²SCAN", "starting_structure": "a calculated one from the Materials Project"}, "values": {"electronic_permittivity": 4.52, "refractive_index": 2.13, "principal_refractive_indices": [2.079, 2.123, 2.173], "birefringence": 0.094, "reflectance_below_the_gap": 0.13, "electronic_polarisability_Å3_per_formula_unit": 20.7, "electronic_permittivity_tensor": [[4.45, 0, 0.09], [0, 4.72, 0], [0.09, 0, 4.38]], "born_charges_e": [{"site": "Y", "mean": 4.03, "tensor": [[4.75, 0, 0.46], [0, 3.84, 0], [0.24, 0, 3.49]]}, {"site": "Ta1", "mean": 8.03, "tensor": [[7.33, -1.37, -0.84], [1.5, 8.99, -0.24], [1.56, -0.03, 7.75]]}, {"site": "Ta2", "mean": 6.57, "tensor": [[6.26, 0.25, 0.45], [-1.01, 6.96, -0.37], [-0.49, -0.09, 6.5]]}, {"site": "O1", "mean": -3.2, "tensor": [[-1.44, 0, 0.22], [0, -6.78, 0], [-0.12, 0, -1.38]]}, {"site": "O2", "mean": -2.81, "tensor": [[-1.77, 0, -0.49], [0, -4.95, 0], [-0.48, 0, -1.71]]}, {"site": "O3", "mean": -2.77, "tensor": [[-1.96, 0, 0.26], [0, -5.01, 0], [0.45, 0, -1.34]]}, {"site": "O4", "mean": -2.84, "tensor": [[-3.53, 0.27, 1.62], [0.44, -1.7, 0.32], [1.42, 0.33, -3.28]]}, {"site": "O5", "mean": -2.63, "tensor": [[-2.74, 0.27, 0.35], [0.26, -2.04, -0.28], [0.67, -0.22, -3.12]]}, {"site": "O6", "mean": -2.74, "tensor": [[-3.45, -0.11, -2.21], [0.01, -1.25, 0.11], [-2.43, 0.07, -3.5]]}]}, "ground_state": {"method": "r²SCAN", "program": "dft", "energy_above_hull_meV_per_atom": 1, "magnetic_order": "none"}, "notes_on_the_results": {"notes": ["The field's k-mesh was a little too coarse. So HSE06's response is corrected by two thirds of the change that r²SCAN shows from that mesh to a converged one, since HSE06's electronic permittivity changed by about that share in our tests. Uncorrected, the mean electronic permittivity is 4.49.", "The structure's stability wasn't tested in HSE06. In r²SCAN a vibration at Γ is imaginary, at 38i cm⁻¹.", "The remaining notes are on the crystal's structure and ground state.", "Learned potentials relaxed some other structures of this formula and put them higher, and DFT didn't calculate them, so one may still be lower."]}, "run_times": {"this_property": ["HSE06 single point (26 atoms, 12 k-points): 17 s on 16 vCPUs (AMD EPYC).", "HSE06 DFPT permittivity and Born charges with their ground state (26 atoms, 12 k-points): 11 min on 16 vCPUs (AMD EPYC).", "r²SCAN DFPT permittivity and Born charges with their ground state (26 atoms, 12 k-points): 77 s on 16 vCPUs (AMD EPYC).", "r²SCAN DFPT permittivity and Born charges with their ground state (26 atoms, 36 k-points, 36-point k-mesh for the density and further k-points of its own for the field's response): 31 s on 16 vCPUs (AMD EPYC).", "Together these used 3.4 vCPU-hours."]}}